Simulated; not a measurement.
{"formula": "Fe5Ni6Rh", "space_group": "Cmmm", "property": "plasma frequency and Fermi velocity", "method": {"name": "r²SCAN", "program": "The DFT code and BoltzTraP2 26.3.1", "known_error": "In our tests on 28 metals, its plasma frequencies missed the measured ones by 13% in the median and were mostly too high, most of all in the magnets Fe and FeSn, at 1.7 and 2.6 times the measured."}, "notes": ["BoltzTraP2 interpolated the bands from 1687 irreducible k-points. The sums over the Fermi surface are at 300 K, without spin–orbit coupling. The plasma frequency is Drude's, unscreened. All electrons are taken to have one mean free path λ, which isn't calculated. Correlations that make electrons heavier are left out.", "These are the figures of the magnetic order that is given, and can change much with that order.", "The remaining notes are on the crystal's structure and ground state.", "r²SCAN puts the magnetic metals Cr, Fe and Co too low in energy beside many of their compounds, so one that has been made can seem unstable, most of all where that element is among its competing phases.", "r²SCAN can give a metal moments that are too large, or that the real one lacks, and can choose the wrong order."], "caution": "The crystal's structure or ground state is in some doubt; see the notes after the results.", "values": {"plasma_frequency_eV": 5.85, "rms_fermi_velocity_1e5_m_per_s": 5.15, "resistivity_times_mean_free_path_1e-16_ohm_m2": 9.27, "lowest_plasma_frequency_eV": 5.73, "highest_plasma_frequency_eV": 5.91, "resistivity_times_mean_free_path_along_best_axis_1e-16_ohm_m2": 8.47, "resistivity_times_mean_free_path_along_worst_axis_1e-16_ohm_m2": 10.3, "spin_polarisation_of_current_percent": 56}, "structure": {"cell": {"a": 3.562, "b": 10.769, "c": 7.149}, "sites": [["Fe", "2a", 0, 0, 0], ["Fe", "4i", 0, 0.3325, 0], ["Fe", "4j", 0, 0.3345, 0.5], ["Ni", "4l", 0, 0.5, 0.2437], ["Ni", "8n", 0, 0.1674, 0.249], ["Rh", "2d", 0, 0, 0.5]], "relaxed_in": "r²SCAN", "starting_structure": "a calculated one from the Alexandria database"}, "ground_state": {"method": "r²SCAN", "program": "dft", "energy_above_hull_meV_per_atom": 31, "magnetic_order": "ferromagnetic"}, "notes_on_the_results": {"notes": ["The plasma frequency is 5.91 eV along a, 5.90 along b and 5.73 along c, with a root mean square of 5.85.", "The resistivity times λ is 8.47 × 10⁻¹⁶ Ω m² along a, 9.23 along b and 10.3 along c, with a harmonic mean of 9.27.", "The mean plasma frequency is 5.16 eV for the majority spin and 2.76 eV for the minority spin, which add in squares. In these sums the two spins have 0.14 and 0.42 states per eV and atom, with root-mean-square velocities of 8.97 and 2.81 × 10⁵ m/s. With one relaxation time, the current's spin polarisation is 56%, in favour of the majority spin.", "The remaining notes are on the crystal's structure and ground state.", "The ground state leaves out spin–orbit coupling, which is strong on Rh, and can change or remove the moments, and with them the order and any gap."]}, "run_times": {"this_property": ["r²SCAN single point with band energies, 13 runs (12 atoms, 750 k-points, spin-polarised): from 25 s (bands at 102 k-points) to 53 s (bands at 320 k-points) on 16 vCPUs (AMD EPYC), summing to 8.9 min.", "BoltzTraP2, band interpolation and Boltzmann transport, 4 runs (12 atoms, 19 bands): from 25 s (605 irreducible k-points) to 36 s (1,687 irreducible k-points) on 4 vCPUs (AMD EPYC), summing to 2.2 min.", "Together these used 2.5 vCPU-hours."]}}